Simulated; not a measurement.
{"formula": "TlSr2OsO6", "space_group": "P1", "property": "magnetic ordering temperature, exchange couplings and magnons", "method": {"name": "r²SCAN fit to collinear orders' energies, with a classical Monte Carlo", "program": "The DFT code and UppASD 6.0.2", "known_error": "On insulators in our tests, it came within a quarter of the measured ordering temperature for 8 of 17, and was mostly too high."}, "notes": ["These values belong to the calculated collinear order, which may well not be the real one, and another order would have others.", "The couplings are from the energies of collinear orders, with the relaxed crystal held. 11 runs were made, in cells of up to 80 atoms. The k-meshes have 20 to 40 points.", "The Curie–Weiss temperature is much rougher than an ordering temperature, and can have the wrong sign where couplings compete.", "A coupling's neighbours are the number of such pairs that an atom of its first site has, on average.", "With the same couplings, quantum spins S would have mean-field and Curie–Weiss temperatures (S + 1)/S times as large as these classical ones.", "An element's sites are numbered as they come in the structure.", "The values leave out spin–orbit coupling.", "The remaining notes are on the crystal's structure and ground state.", "The ground state's two gaps alone don't show whether spin–orbit coupling has inverted the bands.", "The magnetic orders were compared without spin–orbit coupling, which is strong on Os, and can change which is lowest.", "r²SCAN can choose the wrong magnetic order, or give one to a crystal that really has none."], "caution": "Some of these results are doubtful; see the notes after them.", "values": {"curie_temperature_K": 10, "mean_field_temperature_K": 24, "curie_weiss_temperature_K": 24, "model_keeps_the_order": true, "magnon_bandwidth_meV": 11, "mean_spins_with_what_they_induce_μB": {"Os1": 2.0}, "chief_couplings": [{"pair": "Os1–Os1", "distance_Å": 5.82, "neighbours": 2, "J_meV": 1.95}, {"pair": "Os1–Os1", "distance_Å": 6.02, "neighbours": 2, "J_meV": 0.3}, {"pair": "Os1–Os1", "distance_Å": 6.12, "neighbours": 2, "J_meV": 0.81}]}, "structure": {"cell": {"a": 5.819, "b": 6.024, "c": 10.361, "alpha": 74.14, "beta": 89.49, "gamma": 62.23}, "sites": [["Tl", "1a", 0, 0, 0], ["Tl", "1a", 0.4726, 0.0559, 0.4208], ["Sr", "1a", 0.1177, 0.7036, 0.3837], ["Sr", "1a", 0.3385, 0.3051, 0.0439], ["Sr", "1a", 0.5529, 0.862, 0.7819], ["Sr", "1a", 0.8513, 0.2776, 0.6301], ["Os", "1a", 0.2003, 0.5723, 0.7077], ["Os", "1a", 0.6375, 0.6567, 0.1995], ["O", "1a", 0.0082, 0.8068, 0.816], ["O", "1a", 0.1363, 0.3035, 0.8119], ["O", "1a", 0.2304, 0.8599, 0.5873], ["O", "1a", 0.3311, 0.924, 0.2441], ["O", "1a", 0.3934, 0.3374, 0.5981], ["O", "1a", 0.4388, 0.4885, 0.2147], ["O", "1a", 0.4759, 0.8599, 0.0159], ["O", "1a", 0.5211, 0.4451, 0.816], ["O", "1a", 0.7595, 0.897, 0.1961], ["O", "1a", 0.8052, 0.4769, 0.3745], ["O", "1a", 0.8695, 0.7015, 0.5958], ["O", "1a", 0.901, 0.4538, 0.1248]], "relaxed_in": "r²SCAN", "starting_structure": "a calculated one from the Alexandria database"}, "ground_state": {"method": "r²SCAN", "program": "dft", "energy_above_hull_meV_per_atom": 66, "magnetic_order": "ferromagnetic", "kind_of_order_is_decided_in_this_method": false}, "notes_on_the_results": {"notes": ["They are fitted to E = −Σ J e·e over pairs of unit vectors, so a positive J favours parallel spins. There are 4 couplings, out to 10.4 Å, which take in those of longer bonds. Of the couplings, 1 is too small to tell from none, and taken as none. The fit misses the energies by 0.21 meV per spin, where those energies span 5.8 meV per spin. So large a misfit could hide weak couplings that matter, so the results are rough.", "All of one atom's couplings add up to: Os1 +6.10 meV.", "In the model this order is stable against every small turn, so no spiral, canting or other order lies lower.", "In one direction its order has next to no stiffness, since its layers or chains are hardly coupled or since couplings cancel, and a lone layer or chain of such spins never quite orders. So the Monte Carlo's figure is only an estimate: the temperature at which the order spreads across the finite sample that was simulated, or across one of its layers. Whether and where the real crystal orders would depend on its anisotropy and on quantum fluctuations, which are left out.", "The magnons are from linear spin-wave theory without anisotropy, and some spins twist almost freely, at least in one direction, so no stiffness is given for the long waves.", "The remaining notes are on the crystal's structure and ground state.", "The crystal's relaxation began in space group R3 with 10 atoms in the primitive cell, and didn't keep that symmetry.", "The magnetic order is undecided, since the lowest states are too close to rank with confidence.", "Without a U, the gap in r²SCAN of a compound with moments on an open d shell can be several times too narrow."]}, "run_times": {"this_property": ["r²SCAN single point, 11 runs (spin-polarised): from 78 s (40 atoms, 40 k-points) to 4.5 min (80 atoms, 20 k-points) on 16 vCPUs (Intel Xeon), summing to 28 min.", "UppASD, classical Heisenberg Monte Carlo temperature scan with the model's ground state and spin waves (2 spins and 6 couplings per cell, supercells of some thousands of spins): 31 s on 16 vCPUs (AMD EPYC).", "Together these used 7.5 vCPU-hours."]}}